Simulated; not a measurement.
{"formula": "Si3N4", "space_group": "P6_3/m", "property": "a dopant's or impurity's charge states, levels and formation energy", "of": {"defect": "Be on Si's site"}, "series": ["Guests on Si's site in Si3N4 (P6_3/m)", "Be on Si's site in different crystals"], "results": {"r²SCAN": {"method": {"name": "r²SCAN supercell at one k-point, searched from several starting structures in PBEsol, corrected for its size, and set against HSE06's band edges, with the energies of the states that are stable or nearly so from a larger supercell of 168 atoms", "program": "VASP 6.6.1 for the supercells and the alignment of the band edges, and our DFT code for the host's permittivities, gap in HSE06 and competing phases, with our own scripts for the search, the relaxations and the size correction", "known_error": "As it's run here, against 16 measured levels of s and p elements on a site (12 in Si or Ge), this method was 0.09 eV off on average, or 7% of the gap (34% at worst), where guessing mid-gap is 31% off. That passed our mark. It gave no value for 2 more. The tests of the method as it's run here weren't blind: the calculation, and our rules for which values count, were refined after results on those cases had been seen, though nothing was fitted to them. Formation energies were checked only for 8 interstitial 3d metals in Si, and were 0.43 eV (16%) from measured ones on average, and mostly too low.", "formation_energies": "They are VASP's, all lowered by 0.02 eV, which is our DFT code's difference from it on single points at a charge of −2, each with its own elements. That is because VASP's PAW files here are lighter."}, "values": {"host_band_gap_in_HSE06_eV": 5.77, "stable_charges": [0, -1, -2], "further_charges_may_be_stable": true, "transition_levels": [{"charges": "0/-1", "above_valence_band_eV": 1.0, "below_conduction_band_eV": 4.77}, {"charges": "-1/-2", "above_valence_band_eV": 1.76, "below_conduction_band_eV": 4.01}], "formation_energy_with_fermi_level_at_valence_band_top_eV": {"0": 4.16, "-1": 5.16, "-2": 6.92}, "formation_energy_with_fermi_level_in_mid_gap_eV": 1.15, "growth_for_these_energies": {"favours_the_defect": "most", "chemical_potentials_from_elements_at_0_K_eV": {"Be": -1.91, "Si": -1.6}, "in_equilibrium_with": ["N₂ gas at 1000 K and 1 bar", "solid BeSiN₂ from the Materials Project"]}, "unpaired_electrons": {"0": 2, "-1": 1, "-2": 0}, "capture_of_a_carrier": {"charge_before": -1, "captures": "electron", "zero_phonon_line_eV": 4.01, "relaxation_energy_eV": 0.79, "mean_phonon_energy_meV": 96, "huang_rhys_factor": 8.2, "classical_barrier_to_nonradiative_capture_eV": 3.27, "emission_peak_if_radiative_eV": 3.22, "emission_width_at_300_K_eV": 0.67}}, "bader_charges": {"method": "Bader's partition of r²SCAN's density in our DFT code, on VASP's structures and spins, in units of e. They are usually much smaller than formal charges.", "by_the_cell's_charge": {"0": {"guest": 1.74, "atom_that_it_replaces": 3.22, "nearest_neighbours": [{"element": "N", "count": 4, "mean_charge": -2.14, "in_the_perfect_crystal": -2.41}]}, "−1": {"guest": 1.74, "atom_that_it_replaces": 3.22, "nearest_neighbours": [{"element": "N", "count": 4, "mean_charge": -2.26, "in_the_perfect_crystal": -2.41}]}, "−2": {"guest": 1.74, "atom_that_it_replaces": 3.22, "nearest_neighbours": [{"element": "N", "count": 4, "mean_charge": -2.4, "in_the_perfect_crystal": -2.41}]}}}, "second_code": {"method": "Our DFT code repeated the stable states in r²SCAN as single points on VASP's structures and spins, with its own PAW files and its own energies of the elements. It then searched each for a lower electronic state, with the spin free and the atoms held. The structures, the band edges, any change in a larger supercell and any hydrogen-like estimate are taken from the first calculation, so those aren't checked.", "levels_above_valence_band": {"(0/−1)": {"VASP_eV": 1.0, "dft_eV": 1.0, "difference_as_percent_of_the_gap": -0.1}, "(−1/−2)": {"VASP_eV": 1.76, "dft_eV": 1.73, "difference_as_percent_of_the_gap": -0.5}}, "formation_energy_from_the_elements_in_mid_gap": {"VASP_eV": 0.86, "dft_eV": 0.84, "difference_as_percent": -2.3}, "search_by_charge": {"0": "It found no state more than 0.05 eV lower.", "−1": "It found no state more than 0.05 eV lower.", "−2": "It found no state more than 0.05 eV lower."}}, "g0w0": {"method": "Our DFT code ran G₀W₀ from r²SCAN, without spin–orbit coupling, on the host's own cell, with a k-mesh of 5×2×2, and on the defect's closed shells, with the supercell's 84 sites and one k-point. A closed shell's quasiparticle gives the level with the atoms held, and our own code corrects that for the cell's size, taking its charge as a point. VASP's energy of the relaxation that follows is added where an electron leaves, and subtracted where one arrives. A level that takes several electrons at once is the mean of its steps. These levels weren't converged in the cell's size or checked against measurements, and a d or f level can depend strongly on the functional from which G₀W₀ starts.", "host's_gap_eV": 6.63, "levels": {"(−1/−2)": {"r²SCAN's_level_as_percent_of_HSE06's_gap": 30, "G₀W₀'s_level_above_its_valence_band_eV": 1.75, "as_percent_of_its_gap": 26, "steps": [{"from_charge": -2, "to_charge": -1, "G₀W₀'s_level_with_the_atoms_held_eV": 1.2, "r²SCAN's_relaxation_energy_eV": 0.54, "change_in_a_larger_supercell_eV": 0.02}]}}}}, "HSE06": {"method": {"name": "HSE06 supercell at one k-point, with the atoms relaxed from where r²SCAN left them after a search in PBEsol, and corrected for its size, with r²SCAN's changes of energy in a larger supercell of 168 atoms", "program": "Our DFT code, after the semilocal runs in VASP 6.6.1, with our own scripts for the search, the relaxations and the size correction", "known_error": "As it's run here, against 18 measured levels of s and p elements on a site (13 in Si or Ge), this method was 0.08 eV off on average, or 9% of the gap (36% at worst), and mostly too high, where guessing mid-gap is 32% off. That passed our mark. The tests of the method as it's run here weren't blind: the calculation, and our rules for which values count, were refined after results on those cases had been seen, though nothing was fitted to them."}, "values": {"host_band_gap_eV": 5.77, "stable_charges": [0, -1, -2], "further_charges_may_be_stable": true, "transition_levels": [{"charges": "0/-1", "above_valence_band_eV": 0.68, "below_conduction_band_eV": 5.09}, {"charges": "-1/-2", "above_valence_band_eV": 1.55, "below_conduction_band_eV": 4.21}], "capture_of_a_carrier": {"charge_before": -1, "captures": "electron", "zero_phonon_line_eV": 4.21, "relaxation_energy_eV": 0.89, "mean_phonon_energy_meV": 95, "huang_rhys_factor": 9.4, "classical_barrier_to_nonradiative_capture_eV": 3.1, "emission_peak_if_radiative_eV": 3.32, "emission_width_at_300_K_eV": 0.7}}}, "DD-RSH-CAM": {"method": {"name": "DD-RSH-CAM supercell at one k-point, with the atoms relaxed from where r²SCAN left them after a search in PBEsol, and corrected for its size, with r²SCAN's changes of energy in a larger supercell of 168 atoms", "program": "Our DFT code, after the semilocal runs in VASP 6.6.1, with our own scripts for the search, the relaxations and the size correction", "known_error": "As it's run here, against 16 measured levels of s and p elements on a site (13 in Si or Ge), this method was 0.10 eV off on average, or 10% of the gap (42% at worst), and mostly too high, where guessing mid-gap is 31% off. That passed our mark. It gave no value for 2 more. The tests of the method as it's run here weren't blind: the calculation, and our rules for which values count, were refined after results on those cases had been seen, though nothing was fitted to them."}, "values": {"host_band_gap_eV": 6.87, "stable_charges": [0, -1, -2], "further_charges_may_be_stable": true, "transition_levels": [{"charges": "0/-1", "above_valence_band_eV": 1.41, "below_conduction_band_eV": 5.46}, {"charges": "-1/-2", "above_valence_band_eV": 2.32, "below_conduction_band_eV": 4.56}], "capture_of_a_carrier": {"charge_before": -1, "captures": "electron", "zero_phonon_line_eV": 4.56, "relaxation_energy_eV": 1.02, "mean_phonon_energy_meV": 95, "huang_rhys_factor": 10.7, "classical_barrier_to_nonradiative_capture_eV": 3.08, "emission_peak_if_radiative_eV": 3.54, "emission_width_at_300_K_eV": 0.75}}}}, "agreement": "The functionals r²SCAN, HSE06 and DD-RSH-CAM agree that this defect can turn negative (an acceptor level), and that it is stable at a charge of 0, −1 and −2. A level counts here however deep it is, and needn't dope the crystal. Further charges may be stable in each. Of the levels that can be compared, (0/−1) differs most: r²SCAN, HSE06 and DD-RSH-CAM put it 17%, 12% and 21% of the way up their gaps, and differ by 9% of the gap. These results aren't independent: the hybrids start from r²SCAN's structures and spins, or from each other's, and try no other charge, and r²SCAN takes HSE06's band edges.", "formation_energy_from_the_elements_in_mid_gap": {"about": "The guest comes from its element at 0 K, and any atom that it replaces returns to its own, so no compound limits their chemical potentials. The Fermi level is in the middle of HSE06's gap, and each method has its own lowest charge there. The elements have r²SCAN's structures and magnetic orders in each method, but for weak moments and moves worth under 0.05 eV, and any change that r²SCAN found in a larger supercell is added in each. Unless it's noted otherwise, the r²SCAN and rev-vdW-DF2 values are VASP's, shifted by our DFT code's difference from it on single points in r²SCAN. The HSE06 value comes from the same code and supercells as its levels, with no dispersion forces. The rev-vdW-DF2 value comes from single points in VASP on r²SCAN's structures and spins, at each charge within 0.5 eV of the lowest in r²SCAN. HSE06's and rev-vdW-DF2's formation energies haven't been checked against measurements.", "r²SCAN": {"program": "VASP, shifted towards our DFT code", "charge": -2, "energy_eV": 0.84}, "HSE06": {"program": "our DFT code", "charge": -2, "energy_eV": 0.83, "by_charge_with_fermi_level_at_valence_band_top_eV": {"0": 4.36, "−1": 5.04, "−2": 6.6}}, "rev-vdW-DF2": {"program": "VASP, shifted towards our DFT code", "charge": -2, "energy_eV": 0.45}, "agreement": {"on_the_sign": "they agree", "spread_eV": 0.39, "spread_as_percent_of_the_mean_size": 55}}, "explaining_quantities": {"about": "These are for the first supercell, and the charges that came out stable, except those whose energy is only an estimate. Each functional relaxes from the last one's structure, and stops once it's predicted to gain under 8 meV more (16 in r²SCAN, after its first step), so distances may be a few hundredths of an Å off its own minimum, or still the last one's. One k-point can split bonds that should be equal, by as much as 6% for a soft centre in a narrow gap, and so a splitting of that size doesn't show a real distortion. A guest's move off its site may be false too. Orbitals are Kohn–Sham ones at the supercell's one k-point, which misses the band edges, and count from that functional's own valence-band top with no correction for the cell's charge, so they aren't transition levels. The nearest atoms needn't all be bonded.", "host_band_edges_on_r²SCAN's_structure_with_the_mean_potentials_aligned": {"r²SCAN": {"valence_band_top_eV": 0.0, "conduction_band_bottom_eV": 4.98}, "HSE06": {"valence_band_top_eV": -0.69, "conduction_band_bottom_eV": 5.08}}, "host_static_permittivity_in_r²SCAN_principal_values": [7.8, 7.8, 7.8], "r²SCAN": {"moments_and_shares": "within VASP's atomic spheres", "nearest_atoms_of_the_replaced_atom_Å": {"N": [1.73, 1.73, 1.74, 1.74]}, "by_charge": {"0": {"nearest_atoms_Å": {"N": [1.72, 1.73, 1.74, 1.75]}, "guest_off_its_site_Å": 0.01, "largest_move_of_a_host_atom_Å": 0.06, "the_cell's_moment_μB": 2, "moment_on_the_guest_μB": -0.02, "highest_filled_orbital": {"eV": -0.16, "percent_on_the_guest": 0}, "lowest_empty_orbital": {"eV": 0.07, "percent_on_the_guest": 0}}, "-1": {"nearest_atoms_Å": {"N": [1.71, 1.73, 1.73, 1.79]}, "guest_off_its_site_Å": 0.07, "largest_move_of_a_host_atom_Å": 0.07, "the_cell's_moment_μB": 1, "moment_on_the_guest_μB": -0.01, "highest_filled_orbital": {"eV": 0.08, "percent_on_the_guest": 0}, "lowest_empty_orbital": {"eV": 0.71, "percent_on_the_guest": 0}}, "-2": {"nearest_atoms_Å": {"N": [1.73, 1.74, 1.75, 1.75]}, "guest_off_its_site_Å": 0.01, "largest_move_of_a_host_atom_Å": 0.07, "the_cell's_moment_μB": 0, "highest_filled_orbital": {"eV": 0.36, "percent_on_the_guest": 0}, "lowest_empty_orbital": {"eV": 5.42, "percent_on_the_guest": 0}}}}, "HSE06": {"moments_and_shares": "Hirshfeld's and Voronoi's, in our DFT code", "nearest_atoms_of_the_replaced_atom_Å": {"N": [1.73, 1.73, 1.74, 1.74]}, "by_charge": {"0": {"nearest_atoms_Å": {"N": [1.7, 1.7, 1.77, 1.78]}, "guest_off_its_site_Å": 0.05, "largest_move_of_a_host_atom_Å": 0.08, "the_cell's_moment_μB": 2, "moment_on_the_guest_μB": 0.03, "highest_filled_orbital": {"eV": -0.18, "percent_on_the_guest": 1}, "lowest_empty_orbital": {"eV": 0.99, "percent_on_the_guest": 1}}, "-1": {"nearest_atoms_Å": {"N": [1.71, 1.72, 1.72, 1.81]}, "guest_off_its_site_Å": 0.09, "largest_move_of_a_host_atom_Å": 0.08, "the_cell's_moment_μB": 1, "moment_on_the_guest_μB": 0.01, "highest_filled_orbital": {"eV": 0.03, "percent_on_the_guest": 1}, "lowest_empty_orbital": {"eV": 1.67, "percent_on_the_guest": 1}}, "-2": {"no_atom_moved_in_this_functional": true, "nearest_atoms_Å": {"N": [1.73, 1.74, 1.75, 1.75]}, "guest_off_its_site_Å": 0.01, "largest_move_of_a_host_atom_Å": 0.07, "the_cell's_moment_μB": 0, "highest_filled_orbital": {"eV": 0.32, "percent_on_the_guest": 1}, "lowest_empty_orbital": {"eV": 6.22, "percent_on_the_guest": 0}}}}, "DD-RSH-CAM": {"moments_and_shares": "Hirshfeld's and Voronoi's, in our DFT code", "nearest_atoms_of_the_replaced_atom_Å": {"N": [1.73, 1.74, 1.74, 1.74]}, "by_charge": {"0": {"nearest_atoms_Å": {"N": [1.7, 1.7, 1.78, 1.81]}, "guest_off_its_site_Å": 0.08, "largest_move_of_a_host_atom_Å": 0.08, "the_cell's_moment_μB": 2, "moment_on_the_guest_μB": 0.03, "highest_filled_orbital": {"eV": -0.2, "percent_on_the_guest": 1}, "lowest_empty_orbital": {"eV": 2.59, "percent_on_the_guest": 2}}, "-1": {"nearest_atoms_Å": {"N": [1.72, 1.73, 1.73, 1.82]}, "guest_off_its_site_Å": 0.09, "largest_move_of_a_host_atom_Å": 0.08, "the_cell's_moment_μB": 1, "moment_on_the_guest_μB": 0.01, "highest_filled_orbital": {"eV": 0.04, "percent_on_the_guest": 1}, "lowest_empty_orbital": {"eV": 3.21, "percent_on_the_guest": 1}}, "-2": {"nearest_atoms_Å": {"N": [1.74, 1.75, 1.75, 1.76]}, "guest_off_its_site_Å": 0.0, "largest_move_of_a_host_atom_Å": 0.06, "the_cell's_moment_μB": 0, "highest_filled_orbital": {"eV": 0.32, "percent_on_the_guest": 1}, "lowest_empty_orbital": {"eV": 7.34, "percent_on_the_guest": 0}}}}}, "structure": {"host": {"relaxed_in": "r²SCAN", "relaxed_by": "our DFT code", "cell": {"a": 7.606, "c": 2.906}, "sites": [["Si", "6h", 0.1754, 0.406, 0.25], ["N", "2c", "1/3", "2/3", 0.25], ["N", "6h", 0.3303, 0.2991, 0.25]], "starting_structure": "a measured one from the Crystallography Open Database"}, "defect_in_r²SCAN": {"supercell_vectors_Å": [[3.803, -6.587, 5.812], [-7.606, 0.0, 5.812], [-3.803, -6.587, -5.812]], "the_16_nearest_atoms_from_the_guest_by_charge_Å": {"0": [["N", -0.8, -0.48, 1.45], ["N", -0.8, -0.47, -1.45], ["N", 1.6, -0.68, 0.0], ["N", 0.2, 1.74, 0.0], ["Si", -0.01, -0.01, 2.87], ["Si", 0.0, -0.01, -2.87], ["Si", -2.18, -1.48, -1.45], ["Si", -2.18, -1.49, 1.44], ["Si", 1.82, 2.42, 0.0], ["Si", -1.21, 2.77, 0.0], ["Si", 2.4, -1.14, 1.44], ["Si", 2.41, -1.14, -1.44], ["N", -2.6, 1.76, 0.0], ["N", -2.18, -2.45, 0.0], ["N", 0.2, 1.73, 2.84], ["N", 0.2, 1.74, -2.85]], "-1": [["N", 1.59, -0.63, 0.0], ["N", -0.83, -0.42, 1.45], ["N", -0.83, -0.42, -1.45], ["N", 0.19, 1.78, 0.0], ["Si", -0.02, 0.04, 2.85], ["Si", -0.02, 0.04, -2.85], ["Si", -2.18, -1.42, -1.45], ["Si", -2.18, -1.43, 1.44], ["Si", 2.39, -1.08, 1.41], ["Si", 2.39, -1.08, -1.41], ["Si", 1.81, 2.46, 0.0], ["Si", -1.22, 2.82, 0.0], ["N", -2.62, 1.83, 0.0], ["N", -2.21, -2.4, -0.01], ["N", 0.2, 1.79, -2.84], ["N", 0.2, 1.78, 2.84]], "-2": [["N", 0.2, 1.72, 0.0], ["N", 1.6, -0.7, 0.0], ["N", -0.82, -0.49, 1.46], ["N", -0.82, -0.49, -1.47], ["Si", -0.01, -0.02, 2.85], ["Si", -0.01, -0.02, -2.85], ["Si", 1.75, 2.35, 0.0], ["Si", -1.14, 2.72, 0.0], ["Si", -2.16, -1.49, 1.44], ["Si", 2.39, -1.14, 1.41], ["Si", -2.16, -1.49, -1.46], ["Si", 2.39, -1.14, -1.42], ["N", -2.6, 1.77, 0.0], ["N", -2.2, -2.47, -0.01], ["N", 1.6, -0.7, 2.9], ["N", 1.59, -0.7, -2.91]]}}}, "notes": {"on all the methods": ["Charges from 0 to −2 were calculated, in a supercell of 84 atoms whose images lie 9.6 Å apart. There, at one mean-value k-point, away from Γ, VASP relaxed 26 defect structures with PBEsol, and then, with r²SCAN, the best at each charge that the defect held. A relaxation stops, often at its first step in the second functional, once it is predicted to gain under 4 meV more in the first or 8 meV in the second (16 after its first step), and that gain is counted. One that runs out of steps may have up to 50 meV left. The size correction (after Kumagai and Oba) uses a static permittivity of 7.7 to 7.8 by axis. Of the structures in PBEsol, 12 began from random distortions, at charges of 0, −1 and −2. Where PBEsol left other forms near the best there, the lowest few were relaxed in r²SCAN too. That stage found no clearly lower state that is counted.", "No run was made at a positive charge, since the search stops where PBEsol shows no level of the defect's own for more holes, so such a state isn't ruled out.", "Only the nearest neighbours are listed, so longer bonds may be left out.", "Every value leaves out spin–orbit coupling, which in r²SCAN hardly changes the host's gap.", "The host was relaxed with its symmetry kept. On a coarser k-mesh that both codes took, VASP's gap with the supercell's PAW files differs from our DFT code's in HSE06 by −0.003 eV (−0.1%), and in DD-RSH-CAM by +0.005 eV (+0.1%).", "DD-RSH-CAM's share of exact exchange comes from the electronic permittivity in r²SCAN, and wasn't made self-consistent. Fitted to the screening in the random-phase approximation on r²SCAN's bands, its inverse range is 1.46 Å⁻¹.", "The search can still miss a lower structure. In 91 settled defects of a random sample, twelve further random starting structures at each charge that they held lowered the least energy at some Fermi level by over 0.1 eV in 11, in r²SCAN's first supercell. The median of those falls was 0.4 eV (17% of the gap), and the largest 1.9 eV. Counting unstable charges too, 27 of 424 states fell by over 0.1 eV. This record's values include no such further random structures.", "To scale any error here, 0.1 eV is 1.7% of this crystal's gap in HSE06. The tests and other runs of ours that the methods' notes cite mostly used earlier builds of the programs."], "on r²SCAN": ["Aligned by the mean electrostatic potential, HSE06's valence-band top lies 0.69 eV below r²SCAN's, and its conduction-band bottom 0.10 eV above r²SCAN's, whose gap is 4.98 eV with the supercell's settings. Unless it is said below, a deep level stays put while those edges move, so its depth changes by that edge's shift.", "With r²SCAN, VASP also relaxed the states that are stable or nearly so in a larger supercell, of 168 atoms whose images lie 13.2 Å apart, and corrected them likewise. That changed their energies by −0.07 eV at 0, 0.00 eV at −1 and +0.02 eV at −2. The results include those changes, while the structures and the relaxation that follows a capture are the first cell's. Any other charge takes the change of the nearest one that was repeated. Counting from the valence-band top, the first cell alone gave (0/−1) at 0.93 eV; (−1/−2) at 1.74 eV.", "At a charge of −2, it has 4 N at 1.74 Å, where Si had 4 N at 1.73 Å. At a charge of −1, with one unpaired electron and 61% of the atoms' spin on one N, it has 4 N at 1.71 to 1.79 Å, where Si had 4 N at 1.73 Å. At a charge of 0, with two unpaired electrons and 44% of the atoms' spin on two N, it has 4 N at 1.72 to 1.75 Å, where Si had 4 N at 1.73 Å.", "At a charge of −1 the defect can capture an electron from the conduction-band bottom, which frees 4.01 eV. The atoms then move, by 0.9 amu^½ Å in mass-weighted distance, and give 0.79 eV to phonons, so the emission peaks at 3.22 eV. Of that relaxation, 0.24 eV is the correction for the cell's size, mostly for the ions' polarisation beyond it. The motion and its forces are only those within the cell. By the forces that set off that motion, the phonons' mean energy is 96 meV, and so the Huang–Rhys factor is 8.2. That makes the band 0.65 eV wide at half its height in the cold, and 0.67 eV at 300 K. The two states' parabolas cross 3.3 eV up, which is the classical barrier to capture without light. Any error in HSE06's gap passes into these energies. Stiff modes rule the phonons' mean energy, so the Huang–Rhys factor is a lower bound. The electron is taken from its band's edge, though by this method it first traps itself in this crystal, by perhaps 0.28 eV, which would lower the zero-phonon line by as much. In our tests of an earlier version of this method in GaN, emission peaks were 0.15 to 0.9 eV too low, or 4 to 26% of its gap.", "N₂ is taken as no richer than at 1000 K and 1 bar, and all else is at 0 K. With the Fermi level less than 2.31 eV below the conduction-band bottom its energy is below zero, so it would form until it had pushed the Fermi level back.", "HSE06 often makes so wide a gap too narrow, by a few tenths of an eV or, in the widest, by over 2 eV, so levels may lie further from one edge or both than is given, and one just inside the true gap may be missed. The edges' error also passes into the formation energies of charged states, and of those with a shallow or localised carrier.", "The chemical potentials rest on energies at 0 K in r²SCAN, by our DFT code, of the elements, the host and any competing phases, each relaxed within its symmetry and searched for lower magnetic states in small cells. Those phases were picked from lists of known and predicted crystals by earlier calculations and learned potentials' estimates, so one may have been missed. Unmeasured cells that seem to be only the host with a little of the guest weren't counted."], "on HSE06": ["Our DFT code then relaxed the perfect cell and three of the defect's structures in HSE06, on the same lattice. The perfect cell's atoms hardly moved. The valence-band top and the gap of 5.77 eV are HSE06's by our DFT code for the crystal's own cell, whose atoms were relaxed likewise, but on a k-mesh and with its symmetry kept. That hardly changed the gap.", "At each structure's end our DFT code searched for a lower electronic state, with the net spin free. The atoms were held in that search, so it can miss a state that is lower only once they have moved. For the states that count it found none more than 0.03 eV lower.", "With r²SCAN, VASP also relaxed the states that are stable or nearly so in a larger supercell, of 168 atoms whose images lie 13.2 Å apart, and corrected them likewise. That changed their energies by −0.07 eV at 0, 0.00 eV at −1 and +0.02 eV at −2. HSE06 wasn't run in that cell, and its energies at those charges are given the same changes. Any other charge takes the change of the nearest one that was repeated.", "As the Fermi level rises through the gap, the defect's charge goes from 0 to −1, then −2. (0/−1) lies 0.68 eV above the valence-band top and 5.09 eV below the conduction-band bottom. (−1/−2) lies 1.55 eV above the valence-band top and 4.21 eV below the conduction-band bottom. No positive state was found to be stable in the gap.", "Counting from the valence-band top, the study from r²SCAN's energies, in the same gap, has (0/−1) at 1.00 eV; (−1/−2) at 1.76 eV.", "At a charge of −2, it has 4 N at 1.74 Å, where Si had 4 N at 1.73 Å. At a charge of −1, with one unpaired electron and 64% of the atoms' spin on one N, it has 4 N at 1.71 to 1.81 Å, where Si had 4 N at 1.73 Å. At a charge of 0, with two unpaired electrons and 63% of the atoms' spin on two N, it has 4 N at 1.70 to 1.78 Å, where Si had 4 N at 1.73 Å.", "The defect's own relaxation in HSE06 gained 0.11 eV at 0, 0.02 eV at −1 and 0.00 eV at −2.", "At a charge of −1 the defect can capture an electron from the conduction-band bottom, which frees 4.21 eV. The atoms then move, by 1.0 amu^½ Å in mass-weighted distance, and give 0.89 eV to phonons, so the emission peaks at 3.32 eV. Of that relaxation, 0.24 eV is the correction for the cell's size, mostly for the ions' polarisation beyond it. The motion and its forces are only those within the cell. By the forces that set off that motion, the phonons' mean energy is 95 meV, and so the Huang–Rhys factor is 9.4. That makes the band 0.68 eV wide at half its height in the cold, and 0.70 eV at 300 K. The two states' parabolas cross 3.1 eV up, which is the classical barrier to capture without light. Any error in HSE06's gap passes into these energies. Stiff modes rule the phonons' mean energy, so the Huang–Rhys factor is a lower bound. This hybrid's light, as it's calculated here, wasn't checked against measurement.", "HSE06 often makes so wide a gap too narrow, by a few tenths of an eV or, in the widest, by over 2 eV, so levels may lie further from one edge or both than is given, and one just inside the true gap may be missed.", "The search can miss holes that are trapped on separate anions, and the hybrid was given a further start for them only where its notes say so, on one choice of atoms. So a state with several holes may lie lower than any here, by some tenths of an eV or more, which would move or add levels on the valence band's side."], "on DD-RSH-CAM": ["Our DFT code then relaxed the perfect cell and three of the defect's structures in DD-RSH-CAM, on the same lattice. The perfect cell's atoms moved by up to 0.01 Å, which gained 0.00 eV, and the defect's structures were given the same moves beforehand. The valence-band top and the gap of 6.87 eV are DD-RSH-CAM's by our DFT code for the crystal's own cell, whose atoms were relaxed likewise, but on a k-mesh and with its symmetry kept. That hardly changed the gap. DD-RSH-CAM's share of exact exchange falls from 100% at short range to 25% at long range, which is the inverse of the crystal's electronic permittivity, and is half way between at 0.3 Å.", "At each structure's end our DFT code searched for a lower electronic state, with the net spin free. The atoms were held in that search, so it can miss a state that is lower only once they have moved. For the states that count it found none more than 0.03 eV lower.", "With r²SCAN, VASP also relaxed the states that are stable or nearly so in a larger supercell, of 168 atoms whose images lie 13.2 Å apart, and corrected them likewise. That changed their energies by −0.07 eV at 0, 0.00 eV at −1 and +0.02 eV at −2. DD-RSH-CAM wasn't run in that cell, and its energies at those charges are given the same changes. Any other charge takes the change of the nearest one that was repeated.", "As the Fermi level rises through the gap, the defect's charge goes from 0 to −1, then −2. (0/−1) lies 1.41 eV above the valence-band top and 5.46 eV below the conduction-band bottom. (−1/−2) lies 2.32 eV above the valence-band top and 4.56 eV below the conduction-band bottom. No positive state was found to be stable in the gap.", "Counting from the valence-band top, the study from r²SCAN's energies, in HSE06's gap of 5.8 eV, has (0/−1) at 1.00 eV; (−1/−2) at 1.76 eV. That puts (0/−1) 4.76 eV and (−1/−2) 4.01 eV below HSE06's conduction-band bottom.", "At a charge of −2, it has 4 N at 1.75 Å, where Si had 4 N at 1.73 Å. At a charge of −1, with one unpaired electron and 69% of the atoms' spin on one N, it has 4 N at 1.72 to 1.82 Å, where Si had 4 N at 1.73 Å. At a charge of 0, with two unpaired electrons and 71% of the atoms' spin on two N, it has 4 N at 1.70 to 1.81 Å, where Si had 4 N at 1.73 Å.", "The defect's own relaxation in DD-RSH-CAM gained 0.30 eV at 0, 0.04 eV at −1 and 0.01 eV at −2.", "At a charge of −1 the defect can capture an electron from the conduction-band bottom, which frees 4.56 eV. The atoms then move, by 1.1 amu^½ Å in mass-weighted distance, and give 1.02 eV to phonons, so the emission peaks at 3.54 eV. Of that relaxation, 0.25 eV is the correction for the cell's size, mostly for the ions' polarisation beyond it. The motion and its forces are only those within the cell. By the forces that set off that motion, the phonons' mean energy is 95 meV, and so the Huang–Rhys factor is 11. That makes the band 0.73 eV wide at half its height in the cold, and 0.75 eV at 300 K. The two states' parabolas cross 3.1 eV up, which is the classical barrier to capture without light. Any error in DD-RSH-CAM's gap passes into these energies. Stiff modes rule the phonons' mean energy, so the Huang–Rhys factor is a lower bound. This hybrid's light, as it's calculated here, wasn't checked against measurement.", "The search can miss holes that are trapped on separate anions, and the hybrid was given a further start for them only where its notes say so, on one choice of atoms. So a state with several holes may lie lower than any here, by some tenths of an eV or more, which would move or add levels on the valence band's side."]}, "run_times": ["HSE06 single point, with a search for lower states, in our DFT code (84 atoms): 217 s on 8 vCPUs (AMD EPYC).", "HSE06 relaxation, with a search for lower states, in our DFT code (84 atoms): 79 s on 8 vCPUs (AMD EPYC).", "HSE06 band edges of the host in our DFT code (14 atoms): 9 s on 16 vCPUs (AMD EPYC).", "HSE06 relaxation of the host's own cell in our DFT code (14 atoms): 15 s on 8 vCPUs (AMD EPYC).", "HSE06 band edges of the host in our DFT code (14 atoms): 36 s on 8 vCPUs (Intel Xeon).", "HSE06 relaxation, with a search for lower states, in our DFT code (84 atoms): 22 s on one H100.", "HSE06 relaxation, with a search for lower states, in our DFT code, 2 runs (84 atoms): 13 to 20 s each on one H200.", "DD-RSH-CAM single point, with a search for lower states, in our DFT code (84 atoms): 264 s on 8 vCPUs (AMD EPYC).", "DD-RSH-CAM relaxation, with a search for lower states, in our DFT code (84 atoms): 142 s on 8 vCPUs (AMD EPYC).", "DD-RSH-CAM band edges of the host in our DFT code (14 atoms): 12 s on 16 vCPUs (AMD EPYC).", "DD-RSH-CAM relaxation of the host's own cell in our DFT code (14 atoms): 55 s on 8 vCPUs (Intel Xeon).", "DD-RSH-CAM band edges of the host in our DFT code (14 atoms): 49 s on 8 vCPUs (Intel Xeon).", "DD-RSH-CAM relaxation, with a search for lower states, in our DFT code, 3 runs (84 atoms): 20 to 35 s each on one H200.", "HSE06 single point, with a search for lower states, in our DFT code (84 atoms): 9 s on one H200.", "DD-RSH-CAM single point, with a search for lower states, in our DFT code (84 atoms): 11 s on one H200.", "HSE06 single point of a reference in our DFT code, 2 runs (2 atoms): 10 to 13 s each on 8 vCPUs (AMD EPYC).", "r²SCAN single point, with a search for lower states, in our DFT code, 4 runs (84 atoms): 31 to 97 s each on 8 vCPUs (AMD EPYC, Intel Xeon).", "r²SCAN single point of a reference in our DFT code, 2 runs (2 atoms): 2 to 3 s each on 8 vCPUs (AMD EPYC).", "G₀W₀ of the host in our DFT code (14 atoms): 8 s on 16 vCPUs (AMD EPYC).", "G₀W₀ of a doped supercell in our DFT code (84 atoms): 58 s on 16 vCPUs (AMD EPYC)."]}